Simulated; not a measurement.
{"formula": "Y2CuGe6", "space_group": "Amm2", "property": "surface energy and work function", "of": {"face": "(0 1 1)", "terminations": ["half a plane of Ge, with Ge at 0.57 Å and Ge at 1.03 Å beneath it as cut", "half a plane of Ge, with Y at 0.48 Å, Ge at 0.94 Å and Ge at 1.40 Å beneath it as cut"]}, "method": {"name": "r²SCAN on a slab", "program": "dft", "known_error": "In our r²SCAN tests, work functions were 0.2 eV too low on average and up to 0.7 (37 faces of 16 crystals), and five elements' mean surface energies within 21% of measurement; compounds' are untested."}, "notes": ["The surface stress is rough: in our test on one face of a metal, it went from 0.8 to 1.9 N/m with the mesh and the thickness.", "The cut leaves half of one plane on each side, and a face that ends in a whole plane can have very different values.", "The cut breaks 15.8 Y–Ge (2.99 to 3.33 Å), 6.8 Ge–Ge (2.51 to 2.87 Å), 4.5 Y–Cu (3.11 Å) and 2.3 Cu–Ge (2.38 Å) bonds per nm², for the two new faces together.", "The slab's two sides differ, so its energy and stress are their means, and any pair of numbers is in the order of the terminations.", "The slab is bare and stoichiometric. A learned potential (PET-OMat) chose its cut and starting positions, from which r²SCAN relaxed it, with its middle held. A reconstruction may have been missed, and no other thickness was tried.", "The remaining notes are on the crystal's structure and ground state.", "A real form can lie above another if it is made at high pressure or temperature. DFT can also misrank two forms, as r²SCAN puts rutile above anatase, and hcp Co above bcc."], "caution": "Some of these results are doubtful; see the notes after them.", "values": {"mean_surface_energy_J_per_m2": 0.91, "work_function_eV": [4.39, 3.76], "mean_tensile_surface_stress_averaged_over_directions_N_per_m": 1.0, "outer_atoms_move_out_from_slab_middle_A": [{"Ge": -0.21}, {"Ge": 0.01}]}, "structure": {"cell": {"a": 4.095, "b": 4.008, "c": 21.331}, "sites": [["Y", "2a", 0, 0, 0], ["Y", "2a", 0, 0, 0.3346], ["Cu", "2b", 0.5, 0, 0.5563], ["Ge", "2a", 0, 0, 0.6155], ["Ge", "2a", 0, 0, 0.7307], ["Ge", "2b", 0.5, 0, 0.1162], ["Ge", "2b", 0.5, 0, 0.2319], ["Ge", "2b", 0.5, 0, 0.4479], ["Ge", "2b", 0.5, 0, 0.8767]], "relaxed_in": "r²SCAN", "starting_structure": "a calculated one from the Materials Project", "slab": {"atoms": 54, "thickness_A": 11.8, "surface_cell": {"a": 8.19, "b": 10.85, "gamma": 90.0}}}, "ground_state": {"method": "r²SCAN", "program": "dft", "energy_above_hull_meV_per_atom": 67, "magnetic_order": "none"}, "notes_on_the_results": {"notes": ["Relaxing forms new Ge–Ge bonds of 2.49 Å in place of severed ones.", "It moves Ge atoms by up to 1.9 Å, so the values are of a face that has rearranged, and may no longer end as it was cut.", "Another cut of this face gives 0.86 J/m², as the mean of its two sides.", "The remaining notes are on the crystal's structure and ground state.", "The crystal lies 67 meV per atom above another structure of this formula, one built by analogy with a form of Dy₂PdGe₆, in space group Cmce."]}, "run_times": {"this_property": ["The learned potential PET-OMat, first guess at the structure, which DFT may not use (9 atoms): 16 s on 4 vCPUs (AMD EPYC).", "The learned potential PET-OMat, screening and relaxations of candidate slabs, 4 runs (at most 112 atoms): from 26 s (1 face) to 6.6 min (14 faces) on 16 vCPUs, summing to 8.5 min.", "r²SCAN relaxation in a fixed cell, 4 runs (cell with vacuum): from 12 s (9 atoms, 81 k-points, 4 steps) to 3.9 min (54 atoms, 20 k-points, 7 steps) on 16 vCPUs (AMD EPYC), summing to 8.0 min.", "r²SCAN single point, 7 runs: from 28 s (9 atoms, 1,120 k-points) to 2.2 min (27 atoms, 70 k-points, cell with vacuum) on 16 vCPUs (AMD EPYC), summing to 8.2 min.", "r²SCAN single point (9 atoms, 196 k-points, cell with vacuum): 40 s on 4 vCPUs (AMD EPYC).", "Together these used 6.6 vCPU-hours.", "These runs were for 4 cuts of its faces together."]}}